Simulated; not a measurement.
{"material": "amorphous Ti₁O₁.₄₅N₀.₃₆ on GaAs", "family": "amorphous insulators on silicon, germanium and other cubic channels", "design": {"channel": "GaAs", "host": "Ti", "guest": null, "share": 0.3, "nitrogen": 0.2}, "what": "one periodic stack of amorphous Ti₁O₁.₄₅N₀.₃₆ and GaAs(001), with two interfaces", "formula": "Ga48Ti48As40N20O78", "method": "A stack is periodic, with two abrupt interfaces on GaAs(001), and has no native oxide, interlayer, hydrogen or fixed charge. Both of the channel's faces end in Ga. The insulator has just enough extra anions to take the electrons of the faces' cut bonds. The insulator was melted and quenched between the faces by the learned potential PET-MAD, with every mass set to 25 u, under restraints that keep the channel whole, its back bonds free of anions, the anions apart and the film unpolarised. Then r²SCAN relaxed it for up to about eight steps at one k-point, with the channel's inner planes held, and lined up the two sides by the potentials at their atoms. The insulator's edges are medians over 6 cells of the glass alone, which PET-MAD quenched and r²SCAN relaxed. They are from PBE0 with 1/ε∞ of exact exchange, in one snapshot of PET-MAD's zero-point and 300 K vibrations. The channel's edges are HSE06's at r²SCAN's lattice, with the valence edge raised as spin–orbit coupling raises r²SCAN's. The code is our DFT code, but for the channel's lattice and spin–orbit shift and the glass's ε∞, which are VASP's.", "check_against_measurements": {"summary": "This method failed its check, against internal photoemission from one group on 12 channels and photoemission from seven groups on silicon. Between channels, a change in the insulator's conduction edge over the channel's valence edge was 0.68 eV off (root mean square), where 0.5 was allowed and predicting no change gives 0.70. A change of insulator was 0.69 eV off for electrons, against 0.64, and 0.87 for holes, against 0.92. Without silica, both were about twice as far off as predicting no change. Against internal photoemission, the conduction edges of insulators other than silica lay 0.5 eV too low on silicon, on average, and 0.5 eV too high on germanium. Barriers for holes were 0.7 eV too high on average, and Al₂O₃'s and HfO₂'s on silicon 0.9 to 2.3 eV too high. Nine of the alloy channels weren't compared, SiGe among them. The channel's gap, which the barrier for electrons subtracts, is unchecked, as are the density, the permittivity and the bonds.", "properties": {}}, "caveats": ["The potential feels no long-range field, and it sets where the ions near the interface end up, and so the interface's dipole. Melting eight pairs again in r²SCAN moved their mean barriers by up to 0.7 eV, and the standard errors leave that out.", "A stack has a gap if r²SCAN gives it over 0.3 eV at its one k-point. The others are averaged in, and the mean is unsound if they are the majority.", "By our own rule, a cell is partly crystallised if its cations' strongest Bragg peak is over half a perfect crystal's. Glassy ones have 0.15 to 0.4 of it, and some lie between.", "The hybrid's gaps of these glasses can miss those of real films by about 2 eV either way. Silica's is 9.9 eV against a measured 8.9 (Afanas'ev and Stesmans, 2000)."], "this_stack": {"electron_barrier_ev": 0.286, "hole_barrier_ev": 1.92, "r2scan_gap_at_one_k_point_ev": 1.149}, "mean_of_all_stacks": {"electron_barrier_ev": 0.37, "hole_barrier_ev": 1.835, "percent_with_a_gap": 100.0}, "partly_crystallised": false, "strongest_bragg_peak_of_the_cations": 0.233, "mean_atom_of_the_channel_faces": {"bonds_to_insulator_anions": 1.938, "bonds_to_insulator_cations": 0.312, "bonds_along_the_face": 0.0, "share_with_under_four_bonds": 0.062}, "largest_force_left_ev_angstrom": 0.205, "quench_ps": 14.1, "structure_from_learned_potential": {"lattice_angstrom": [[11.336, 0.0, 0.0], [0.0, 11.336, 0.0], [0.0, 0.0, 31.167]], "sites_fractional": [["Ga", 0.0263, 0.0161, 0.4566], ["Ga", 0.221, 0.2283, 0.4499], ["Ga", 0.0204, 0.544, 0.4569], ["Ga", 0.2403, 0.7371, 0.4518], ["Ga", 0.5048, 0.0297, 0.4558], ["Ga", 0.7336, 0.2169, 0.4562], ["Ga", 0.5428, 0.5349, 0.4485], ["Ga", 0.7291, 0.7421, 0.4529], ["As", 0.1134, 0.3827, 0.4115], ["As", 0.3713, 0.13, 0.4065], ["As", 0.1293, 0.8765, 0.4091], ["As", 0.3778, 0.6206, 0.4093], ["As", 0.6335, 0.3717, 0.4112], ["As", 0.8744, 0.1135, 0.4103], ["As", 0.6156, 0.8826, 0.4109], ["As", 0.8788, 0.6396, 0.4094], ["Ga", 0.9941, 0.2498, 0.3656], ["Ga", 0.2533, 0.0002, 0.3629], ["Ga", 0.0033, 0.7566, 0.3627], ["Ga", 0.2468, 0.4944, 0.3645], ["Ga", 0.5006, 0.2544, 0.364], ["Ga", 0.7491, 0.9969, 0.3641], ["Ga", 0.4992, 0.7526, 0.3639], ["Ga", 0.7549, 0.5019, 0.3648], ["As", 0.125, 0.125, 0.3183], ["As", 0.375, 0.375, 0.3183], ["As", 0.125, 0.625, 0.3183], ["As", 0.375, 0.875, 0.3183], ["As", 0.625, 0.125, 0.3183], ["As", 0.875, 0.375, 0.3183], ["As", 0.625, 0.625, 0.3183], ["As", 0.875, 0.875, 0.3183], ["Ga", 0.0, 0.0, 0.2728], ["Ga", 0.25, 0.25, 0.2728], ["Ga", 0.0, 0.5, 0.2728], ["Ga", 0.25, 0.75, 0.2728], ["Ga", 0.5, 0.0, 0.2728], ["Ga", 0.75, 0.25, 0.2728], ["Ga", 0.5, 0.5, 0.2728], ["Ga", 0.75, 0.75, 0.2728], ["As", 0.125, 0.375, 0.2273], ["As", 0.375, 0.125, 0.2273], ["As", 0.125, 0.875, 0.2273], ["As", 0.375, 0.625, 0.2273], ["As", 0.625, 0.375, 0.2273], ["As", 0.875, 0.125, 0.2273], ["As", 0.625, 0.875, 0.2273], ["As", 0.875, 0.625, 0.2273], ["Ga", 0.0, 0.25, 0.1819], ["Ga", 0.25, 0.0, 0.1819], ["Ga", 0.0, 0.75, 0.1819], ["Ga", 0.25, 0.5, 0.1819], ["Ga", 0.5, 0.25, 0.1819], ["Ga", 0.75, 0.0, 0.1819], ["Ga", 0.5, 0.75, 0.1819], ["Ga", 0.75, 0.5, 0.1819], ["As", 0.125, 0.125, 0.1364], ["As", 0.375, 0.375, 0.1364], ["As", 0.125, 0.625, 0.1364], ["As", 0.375, 0.875, 0.1364], ["As", 0.625, 0.125, 0.1364], ["As", 0.875, 0.375, 0.1364], ["As", 0.625, 0.625, 0.1364], ["As", 0.875, 0.875, 0.1364], ["Ga", 0.0031, 0.996, 0.0915], ["Ga", 0.2515, 0.2473, 0.0885], ["Ga", 0.9964, 0.4968, 0.0908], ["Ga", 0.2492, 0.7564, 0.0901], ["Ga", 0.4925, 0.0034, 0.0885], ["Ga", 0.7488, 0.2543, 0.0894], ["Ga", 0.502, 0.4983, 0.0907], ["Ga", 0.7508, 0.7503, 0.0911], ["As", 0.1138, 0.3644, 0.0449], ["As", 0.3728, 0.1284, 0.0362], ["As", 0.1247, 0.8794, 0.0406], ["As", 0.3841, 0.6359, 0.0479], ["As", 0.621, 0.3791, 0.0412], ["As", 0.8737, 0.1157, 0.0495], ["As", 0.6167, 0.8687, 0.0464], ["As", 0.8693, 0.6212, 0.0455], ["Ga", 0.9894, 0.2269, 0.9983], ["Ga", 0.2159, 0.0285, 0.9903], ["Ga", 0.0162, 0.7229, 0.0028], ["Ga", 0.2426, 0.5127, 0.015], ["Ga", 0.532, 0.2302, 0.9919], ["Ga", 0.7255, 0.0088, 0.0059], ["Ga", 0.503, 0.752, 0.9945], ["Ga", 0.7161, 0.5351, 0.997], ["O", 0.934, 0.0738, 0.8966], ["Ti", 0.2184, 0.6441, 0.5416], ["Ti", 0.255, 0.6644, 0.8585], ["Ti", 0.7904, 0.7564, 0.6299], ["O", 0.478, 0.2846, 0.938], ["O", 0.4985, 0.6256, 0.6541], ["O", 0.1275, 0.6648, 0.8979], ["Ti", 0.0344, 0.5125, 0.7719], ["Ti", 0.6496, 0.7142, 0.536], ["O", 0.1975, 0.0051, 0.7631], ["O", 0.0475, 0.6927, 0.756], ["O", 0.5503, 0.2912, 0.7127], ["O", 0.2715, 0.775, 0.5829], ["O", 0.2314, 0.2064, 0.6662], ["Ti", 0.3657, 0.9159, 0.9095], ["Ti", 0.542, 0.9809, 0.6298], ["Ti", 0.5866, 0.3756, 0.7635], ["O", 0.1378, 0.6192, 0.9864], ["N", 0.6563, 0.1337, 0.9755], ["Ti", 0.3659, 0.5372, 0.6734], ["O", 0.0847, 0.3481, 0.5368], ["O", 0.9212, 0.5199, 0.5025], ["Ti", 0.2296, 0.3554, 0.8496], ["N", 0.8876, 0.327, 0.583], ["N", 0.2964, 0.3929, 0.7111], ["N", 0.7076, 0.7614, 0.8967], ["Ti", 0.7749, 0.1361, 0.9339], ["O", 0.6385, 0.4517, 0.5962], ["Ti", 0.2856, 0.8589, 0.6326], ["Ti", 0.8806, 0.5469, 0.6888], ["O", 0.7164, 0.5507, 0.8517], ["Ti", 0.1414, 0.3398, 0.6915], ["O", 0.2973, 0.7767, 0.5054], ["Ti", 0.3965, 0.2459, 0.6911], ["O", 0.2288, 0.9929, 0.9302], ["Ti", 0.5342, 0.3268, 0.6081], ["Ti", 0.9206, 0.2312, 0.7584], ["N", 0.7631, 0.5025, 0.9401], ["O", 0.4399, 0.1738, 0.6374], ["O", 0.4241, 0.8516, 0.9586], ["O", 0.378, 0.2978, 0.8667], ["O", 0.5172, 0.7907, 0.5509], ["O", 0.0936, 0.617, 0.5751], ["N", 0.6299, 0.6308, 0.4841], ["Ti", 0.5101, 0.1812, 0.8824], ["O", 0.7478, 0.6791, 0.5806], ["O", 0.9852, 0.9037, 0.7905], ["Ti", 0.712, 0.1641, 0.8301], ["O", 0.0113, 0.6913, 0.6682], ["N", 0.7543, 0.6805, 0.6854], ["O", 0.304, 0.5116, 0.5455], ["Ti", 0.8677, 0.9124, 0.5417], ["N", 0.2416, 0.6108, 0.6495], ["Ti", 0.9263, 0.3759, 0.5241], ["Ti", 0.979, 0.7548, 0.8122], ["N", 0.6843, 0.1958, 0.8869], ["Ti", 0.8205, 0.4599, 0.8239], ["O", 0.1704, 0.9872, 0.6315], ["Ti", 0.9255, 0.0064, 0.8355], ["Ti", 0.7216, 0.6613, 0.7464], ["O", 0.5619, 0.7737, 0.8185], ["O", 0.9373, 0.3793, 0.7815], ["Ti", 0.3111, 0.9584, 0.7289], ["O", 0.356, 0.621, 0.8094], ["O", 0.4721, 0.0406, 0.9026], ["O", 0.8428, 0.2824, 0.4915], ["Ti", 0.0922, 0.1069, 0.9041], ["O", 0.8476, 0.5571, 0.7482], ["N", 0.3766, 0.9731, 0.6], ["O", 0.9559, 0.5804, 0.8206], ["O", 0.3672, 0.8545, 0.769], ["O", 0.3194, 0.9554, 0.8486], ["O", 0.6928, 0.2533, 0.6259], ["Ti", 0.5257, 0.1248, 0.5341], ["O", 0.3816, 0.1004, 0.7177], ["O", 0.5104, 0.522, 0.9031], ["O", 0.1266, 0.1245, 0.4761], ["O", 0.098, 0.0175, 0.8517], ["O", 0.6083, 0.6457, 0.9718], ["O", 0.1355, 0.2451, 0.8787], ["Ti", 0.282, 0.1168, 0.6195], ["O", 0.9796, 0.9247, 0.504], ["N", 0.1031, 0.3932, 0.6337], ["N", 0.4242, 0.0067, 0.51], ["O", 0.7545, 0.8235, 0.5093], ["Ti", 0.8444, 0.8349, 0.919], ["O", 0.152, 0.7699, 0.8258], ["O", 0.0294, 0.4489, 0.9338], ["O", 0.9333, 0.7534, 0.9538], ["Ti", 0.0952, 0.5683, 0.6322], ["O", 0.8221, 0.0596, 0.5502], ["O", 0.2991, 0.467, 0.9607], ["O", 0.3093, 0.3118, 0.4891], ["O", 0.7999, 0.966, 0.9519], ["Ti", 0.784, 0.4257, 0.6183], ["O", 0.0484, 0.2345, 0.7223], ["Ti", 0.7119, 0.1662, 0.6792], ["Ti", 0.1982, 0.9304, 0.8172], ["Ti", 0.1532, 0.5429, 0.9314], ["Ti", 0.0679, 0.2869, 0.5912], ["O", 0.5531, 0.1523, 0.8245], ["Ti", 0.6597, 0.5967, 0.9081], ["Ti", 0.9779, 0.9958, 0.6388], ["O", 0.6008, 0.0575, 0.582], ["O", 0.7063, 0.3304, 0.8018], ["Ti", 0.0669, 0.7913, 0.708], ["N", 0.8371, 0.0849, 0.6487], ["O", 0.7938, 0.4153, 0.6778], ["O", 0.9148, 0.8295, 0.8629], ["O", 0.3794, 0.608, 0.7307], ["N", 0.4683, 0.2838, 0.5555], ["O", 0.1439, 0.6285, 0.4829], ["N", 0.8771, 0.2578, 0.9553], ["Ti", 0.8812, 0.3955, 0.9239], ["O", 0.795, 0.7502, 0.792], ["O", 0.8919, 0.5503, 0.6264], ["Ti", 0.829, 0.1643, 0.5957], ["O", 0.4353, 0.8659, 0.6683], ["O", 0.9848, 0.9221, 0.6907], ["O", 0.7858, 0.2022, 0.7286], ["O", 0.0989, 0.1335, 0.9673], ["N", 0.6545, 0.8463, 0.633], ["O", 0.3495, 0.7567, 0.8863], ["N", 0.1774, 0.4456, 0.7949], ["O", 0.5749, 0.7517, 0.7351], ["Ti", 0.5657, 0.752, 0.6748], ["Ti", 0.4521, 0.7239, 0.7778], ["N", 0.2575, 0.4872, 0.8814], ["O", 0.8747, 0.3717, 0.8654], ["O", 0.0056, 0.1329, 0.6014], ["O", 0.4243, 0.3988, 0.6407], ["O", 0.6216, 0.5287, 0.7565], ["O", 0.7461, 0.9794, 0.838], ["O", 0.4398, 0.3879, 0.7865], ["Ti", 0.7057, 0.8168, 0.8385], ["Ti", 0.323, 0.4824, 0.7659], ["Ti", 0.3995, 0.4192, 0.9152], ["N", 0.6123, 0.1372, 0.4839], ["Ti", 0.3142, 0.344, 0.5431], ["O", 0.9095, 0.8747, 0.6027], ["O", 0.6057, 0.0512, 0.6784], ["N", 0.8876, 0.141, 0.8075], ["Ti", 0.3839, 0.877, 0.5439], ["O", 0.0394, 0.4821, 0.7092], ["O", 0.2328, 0.2207, 0.5783], ["O", 0.2174, 0.8463, 0.6945]]}, "structure_after_r2scan": {"lattice_angstrom": [[11.336, 0.0, 0.0], [0.0, 11.336, 0.0], [0.0, 0.0, 31.167]], "sites_fractional": [["Ga", 0.0317, 0.0107, 0.4569], ["Ga", 0.221, 0.2264, 0.45], ["Ga", 0.0213, 0.5378, 0.4612], ["Ga", 0.2411, 0.7312, 0.4534], ["Ga", 0.5098, 0.0282, 0.4551], ["Ga", 0.7357, 0.2153, 0.4553], ["Ga", 0.5449, 0.5312, 0.4478], ["Ga", 0.733, 0.7401, 0.4512], ["As", 0.1131, 0.3815, 0.4127], ["As", 0.3733, 0.1286, 0.407], ["As", 0.1327, 0.8718, 0.4094], ["As", 0.3787, 0.6187, 0.4097], ["As", 0.6345, 0.3687, 0.4106], ["As", 0.877, 0.1092, 0.4109], ["As", 0.618, 0.8811, 0.4106], ["As", 0.8832, 0.6346, 0.4109], ["Ga", 0.9941, 0.249, 0.3661], ["Ga", 0.2536, 0.9995, 0.3631], ["Ga", 0.003, 0.7547, 0.3631], ["Ga", 0.2461, 0.4934, 0.3649], ["Ga", 0.5003, 0.2534, 0.3637], ["Ga", 0.7501, 0.9969, 0.3636], ["Ga", 0.4986, 0.7517, 0.3639], ["Ga", 0.756, 0.5016, 0.365], ["As", 0.125, 0.125, 0.3183], ["As", 0.375, 0.375, 0.3183], ["As", 0.125, 0.625, 0.3183], ["As", 0.375, 0.875, 0.3183], ["As", 0.625, 0.125, 0.3183], ["As", 0.875, 0.375, 0.3183], ["As", 0.625, 0.625, 0.3183], ["As", 0.875, 0.875, 0.3183], ["Ga", 0.0, 0.0, 0.2728], ["Ga", 0.25, 0.25, 0.2728], ["Ga", 0.0, 0.5, 0.2728], ["Ga", 0.25, 0.75, 0.2728], ["Ga", 0.5, 0.0, 0.2728], ["Ga", 0.75, 0.25, 0.2728], ["Ga", 0.5, 0.5, 0.2728], ["Ga", 0.75, 0.75, 0.2728], ["As", 0.125, 0.375, 0.2273], ["As", 0.375, 0.125, 0.2273], ["As", 0.125, 0.875, 0.2273], ["As", 0.375, 0.625, 0.2273], ["As", 0.625, 0.375, 0.2273], ["As", 0.875, 0.125, 0.2273], ["As", 0.625, 0.875, 0.2273], ["As", 0.875, 0.625, 0.2273], ["Ga", 0.0, 0.25, 0.1819], ["Ga", 0.25, 0.0, 0.1819], ["Ga", 0.0, 0.75, 0.1819], ["Ga", 0.25, 0.5, 0.1819], ["Ga", 0.5, 0.25, 0.1819], ["Ga", 0.75, 0.0, 0.1819], ["Ga", 0.5, 0.75, 0.1819], ["Ga", 0.75, 0.5, 0.1819], ["As", 0.125, 0.125, 0.1364], ["As", 0.375, 0.375, 0.1364], ["As", 0.125, 0.625, 0.1364], ["As", 0.375, 0.875, 0.1364], ["As", 0.625, 0.125, 0.1364], ["As", 0.875, 0.375, 0.1364], ["As", 0.625, 0.625, 0.1364], ["As", 0.875, 0.875, 0.1364], ["Ga", 0.0039, 0.9957, 0.0918], ["Ga", 0.2514, 0.247, 0.0887], ["Ga", 0.9964, 0.4972, 0.0909], ["Ga", 0.2495, 0.7561, 0.0903], ["Ga", 0.4921, 0.0037, 0.0887], ["Ga", 0.7483, 0.2546, 0.0897], ["Ga", 0.5023, 0.4986, 0.091], ["Ga", 0.751, 0.75, 0.0914], ["As", 0.1139, 0.3648, 0.045], ["As", 0.3734, 0.1286, 0.0364], ["As", 0.1259, 0.8793, 0.0411], ["As", 0.386, 0.637, 0.0483], ["As", 0.6218, 0.3802, 0.0414], ["As", 0.8736, 0.116, 0.0502], ["As", 0.6158, 0.8678, 0.0471], ["As", 0.8696, 0.6218, 0.0454], ["Ga", 0.9899, 0.2277, 0.9991], ["Ga", 0.2183, 0.0266, 0.9913], ["Ga", 0.0185, 0.7232, 0.0033], ["Ga", 0.2448, 0.5127, 0.0161], ["Ga", 0.5325, 0.2311, 0.9924], ["Ga", 0.726, 0.0081, 0.0079], ["Ga", 0.5027, 0.7527, 0.9943], ["Ga", 0.7151, 0.5377, 0.9975], ["O", 0.9356, 0.0603, 0.8996], ["Ti", 0.2269, 0.6395, 0.5435], ["Ti", 0.2554, 0.662, 0.8595], ["Ti", 0.8017, 0.7451, 0.6282], ["O", 0.4796, 0.2829, 0.9381], ["O", 0.4948, 0.6311, 0.6542], ["O", 0.126, 0.6621, 0.8985], ["Ti", 0.0405, 0.5087, 0.7718], ["Ti", 0.6616, 0.7069, 0.5339], ["O", 0.1996, 0.9897, 0.761], ["O", 0.052, 0.6934, 0.7546], ["O", 0.5706, 0.28, 0.7159], ["O", 0.2869, 0.7712, 0.5855], ["O", 0.2527, 0.2188, 0.6651], ["Ti", 0.3632, 0.9135, 0.9094], ["Ti", 0.5649, 0.9772, 0.6322], ["Ti", 0.5968, 0.3719, 0.7663], ["O", 0.143, 0.6225, 0.9876], ["N", 0.6564, 0.133, 0.9772], ["Ti", 0.3716, 0.5293, 0.6763], ["O", 0.0788, 0.3273, 0.5397], ["O", 0.9263, 0.5099, 0.5074], ["Ti", 0.2275, 0.3537, 0.8519], ["N", 0.8778, 0.2988, 0.5851], ["N", 0.3058, 0.3875, 0.7156], ["N", 0.7131, 0.7622, 0.8974], ["Ti", 0.7747, 0.1335, 0.9358], ["O", 0.6461, 0.4442, 0.5949], ["Ti", 0.3196, 0.8611, 0.6332], ["Ti", 0.8862, 0.5355, 0.6888], ["O", 0.7236, 0.551, 0.8526], ["Ti", 0.1497, 0.3348, 0.6922], ["O", 0.3023, 0.7697, 0.5068], ["Ti", 0.4004, 0.2441, 0.6945], ["O", 0.2272, 0.9916, 0.9308], ["Ti", 0.5362, 0.3264, 0.6088], ["Ti", 0.9316, 0.2258, 0.7606], ["N", 0.7653, 0.5023, 0.9412], ["O", 0.4596, 0.1713, 0.6409], ["O", 0.4225, 0.8544, 0.9591], ["O", 0.3753, 0.2955, 0.8683], ["O", 0.5296, 0.7818, 0.5492], ["O", 0.1007, 0.6139, 0.5763], ["N", 0.6361, 0.6261, 0.4825], ["Ti", 0.5092, 0.1815, 0.8832], ["O", 0.7555, 0.6701, 0.5802], ["O", 0.9956, 0.9075, 0.7927], ["Ti", 0.7126, 0.1567, 0.8317], ["O", 0.0111, 0.6789, 0.6656], ["N", 0.7572, 0.6721, 0.6842], ["O", 0.3074, 0.5037, 0.5481], ["Ti", 0.8804, 0.9037, 0.5411], ["N", 0.238, 0.5802, 0.6526], ["Ti", 0.9239, 0.3628, 0.5276], ["Ti", 0.9803, 0.7534, 0.8105], ["N", 0.6854, 0.1912, 0.8881], ["Ti", 0.8279, 0.4571, 0.8256], ["O", 0.2319, 0.9943, 0.6456], ["Ti", 0.9317, 0.005, 0.8373], ["Ti", 0.7298, 0.657, 0.7464], ["O", 0.5704, 0.7682, 0.8186], ["O", 0.9418, 0.3768, 0.782], ["Ti", 0.3133, 0.9529, 0.7258], ["O", 0.3585, 0.6234, 0.8105], ["O", 0.4674, 0.0409, 0.9016], ["O", 0.8442, 0.2765, 0.4918], ["Ti", 0.0925, 0.1056, 0.9069], ["O", 0.8576, 0.5566, 0.7475], ["N", 0.4082, 0.9718, 0.5973], ["O", 0.9616, 0.5786, 0.82], ["O", 0.3845, 0.8551, 0.7646], ["O", 0.3167, 0.9408, 0.8478], ["O", 0.6822, 0.2563, 0.6314], ["Ti", 0.5302, 0.1178, 0.5345], ["O", 0.3826, 0.1017, 0.7207], ["O", 0.5143, 0.5189, 0.9031], ["O", 0.1291, 0.121, 0.4766], ["O", 0.1019, 0.0218, 0.853], ["O", 0.6093, 0.6473, 0.9717], ["O", 0.1331, 0.2456, 0.8826], ["Ti", 0.3123, 0.1175, 0.6192], ["O", 0.9943, 0.9142, 0.5044], ["N", 0.0938, 0.3747, 0.6345], ["N", 0.434, 0.9978, 0.5093], ["O", 0.7635, 0.8187, 0.5083], ["Ti", 0.8498, 0.8396, 0.9193], ["O", 0.151, 0.7663, 0.8263], ["O", 0.0303, 0.4505, 0.9386], ["O", 0.9383, 0.7579, 0.9538], ["Ti", 0.0933, 0.5512, 0.631], ["O", 0.8408, 0.0517, 0.5499], ["O", 0.3033, 0.4676, 0.9619], ["O", 0.3097, 0.3075, 0.49], ["O", 0.7971, 0.9643, 0.954], ["Ti", 0.7868, 0.4072, 0.62], ["O", 0.063, 0.2308, 0.7251], ["Ti", 0.6993, 0.1759, 0.6866], ["Ti", 0.1913, 0.9273, 0.817], ["Ti", 0.1554, 0.5433, 0.9329], ["Ti", 0.0671, 0.2603, 0.5939], ["O", 0.5544, 0.1556, 0.8252], ["Ti", 0.6637, 0.5954, 0.9082], ["Ti", 0.9586, 0.9942, 0.64], ["O", 0.6272, 0.0737, 0.5831], ["O", 0.7148, 0.3276, 0.8042], ["Ti", 0.0793, 0.7784, 0.7039], ["N", 0.8239, 0.0841, 0.6459], ["O", 0.7997, 0.4031, 0.6807], ["O", 0.9133, 0.827, 0.8615], ["O", 0.3895, 0.601, 0.733], ["N", 0.467, 0.2731, 0.5574], ["O", 0.1475, 0.6231, 0.4854], ["N", 0.8788, 0.2563, 0.9552], ["Ti", 0.8851, 0.3965, 0.925], ["O", 0.8032, 0.7495, 0.7908], ["O", 0.8959, 0.5311, 0.6262], ["Ti", 0.7846, 0.1486, 0.5941], ["O", 0.4587, 0.8717, 0.6694], ["O", 0.9981, 0.9111, 0.6891], ["O", 0.7998, 0.1849, 0.7306], ["O", 0.1005, 0.1322, 0.9696], ["N", 0.6682, 0.8439, 0.6325], ["O", 0.3491, 0.7498, 0.8893], ["N", 0.182, 0.4432, 0.7969], ["O", 0.5835, 0.7431, 0.7349], ["Ti", 0.58, 0.7453, 0.6751], ["Ti", 0.4591, 0.7221, 0.7782], ["N", 0.2581, 0.4868, 0.8826], ["O", 0.8864, 0.3709, 0.8666], ["O", 0.0427, 0.1031, 0.611], ["O", 0.435, 0.3953, 0.6453], ["O", 0.6336, 0.5233, 0.7579], ["O", 0.7487, 0.9785, 0.8386], ["O", 0.451, 0.3877, 0.7896], ["Ti", 0.7139, 0.8142, 0.8391], ["Ti", 0.3321, 0.4789, 0.7691], ["Ti", 0.4006, 0.4196, 0.9158], ["N", 0.6145, 0.1384, 0.4849], ["Ti", 0.3142, 0.3357, 0.5439], ["O", 0.9119, 0.8643, 0.6022], ["O", 0.6153, 0.0459, 0.6837], ["N", 0.8941, 0.1424, 0.8106], ["Ti", 0.3964, 0.868, 0.543], ["O", 0.045, 0.4759, 0.7097], ["O", 0.2378, 0.2133, 0.5793], ["O", 0.2352, 0.8222, 0.6931]]}, "definitions": "The barrier for holes is the channel's valence edge less the insulator's, and that for electrons is the insulator's conduction edge less the channel's. By our own rule, the glass's valence edge passes over one filled level for every 20 anions, which in oxides usually puts it 0.2 to 0.7 eV under the highest, and with nitrogen can put it further. Its conduction edge passes over up to as many empty levels that are spread over fewer than ten atoms.", "run_times": ["r²SCAN and HSE06 on the channel's crystal in our DFT code (8 atoms): 46 s on 16 vCPUs (Intel Xeon).", "melt, quench and vibrations of the glass with PET-MAD, 6 runs (107 atoms): 2,569 to 3,257 s each on 4 vCPUs (AMD EPYC).", "r²SCAN relaxation of the glass in our DFT code, 6 runs (107 atoms): 249 to 757 s each on 16 vCPUs (AMD EPYC).", "levels of the glass in our DFT code, once with HSE06 and twice with dielectric-dependent PBE0, 6 runs (107 atoms): 299 to 1,063 s each on 16 vCPUs (AMD EPYC, Intel Xeon).", "melt and quench of the insulator on the channel with PET-MAD, 10 runs (234 atoms): 559 to 3,916 s each on 16 vCPUs (AMD EPYC, Intel Xeon).", "r²SCAN relaxation of the stack in our DFT code, 10 runs (234 atoms): 244 to 543 s each on 16 vCPUs (AMD EPYC)."]}